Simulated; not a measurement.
{"formula": "C4H14CaN2O7", "space_group": "P-1", "property": "spin–orbit splittings at the band edges", "method": {"name": "r²SCAN with spin–orbit coupling", "program": "dft", "known_error": "In our tests on 11 semiconductors with no atom heavier than tellurium, r²SCAN's split-off energies were typically 5% under the measured ones (in Carrier and Wei, arXiv:cond-mat/0403409), while its gaps are usually too narrow, and its spin splittings have had only one test against measurement (Sakano et al., arXiv:1205.3005)."}, "notes": ["The bands, and so the gap, were made self-consistent with spin–orbit coupling, with no atom moved.", "The crystal has an inversion, which with time reversal keeps every level twofold, so no band's spins are split.", "Coordinates of k are in the reciprocal axes of the conventional cell.", "The remaining notes are on the crystal's structure and ground state.", "The gap in r²SCAN+rVV10 is typically 20 to 30% too narrow, by our tests."], "caution": "The crystal's structure or ground state is in some doubt; see the notes after the results.", "values": {"r²SCAN_gap_without_the_coupling_eV": 5.07, "r²SCAN_gap_with_the_coupling_eV": 5.07, "valence_top_at": "zone-boundary point k = (0.5, 0, −0.5)", "conduction_bottom_at": "zone-boundary point k = (0, 0.5, 0)", "valence_spin_splitting_meV": 0, "valence_spin_splitting_coefficient_α_eV_Å": 0, "conduction_spin_splitting_meV": 0, "conduction_spin_splitting_coefficient_α_eV_Å": 0}, "structure": {"cell": {"a": 5.936, "b": 9.491, "c": 9.144, "alpha": 82.14, "beta": 88.54, "gamma": 76.95}, "sites": [["Ca", "2i", 0.2181, 0.1137, 0.3866], ["C", "2i", 0.1108, 0.8863, 0.8977], ["C", "2i", 0.0331, 0.2186, 0.0327], ["C", "2i", 0.1628, 0.4727, 0.2847], ["C", "2i", 0.4211, 0.4066, 0.3055], ["O", "2i", 0.0628, 0.9438, 0.7657], ["O", "2i", 0.1526, 0.8622, 0.4708], ["O", "2i", 0.2705, 0.9088, 0.9717], ["O", "2i", 0.4006, 0.7708, 0.2349], ["O", "2i", 0.3936, 0.056, 0.6354], ["O", "2i", 0.4412, 0.5176, 0.7484], ["O", "2i", 0.4782, 0.2792, 0.3747], ["N", "2i", -0.0237, 0.619, 0.6334], ["N", "2i", 0.2566, 0.1893, 0.1072], ["H", "2i", -0.0656, 0.3282, 0.048], ["H", "2i", 0.1296, 0.5854, 0.3099], ["H", "2i", -0.0268, 0.6097, 0.5242], ["H", "2i", 0.2033, 0.824, 0.3778], ["H", "2i", 0.1455, 0.5869, 0.668], ["H", "2i", 0.124, 0.4823, 0.1669], ["H", "2i", 0.0449, 0.2127, 0.9138], ["H", "2i", 0.2758, 0.8063, 0.5413], ["H", "2i", 0.2753, 0.0154, 0.6968], ["H", "2i", 0.3451, 0.8172, 0.134], ["H", "2i", 0.3406, 0.2698, 0.0731], ["H", "2i", 0.4379, 0.1302, 0.6879], ["H", "2i", 0.3595, 0.0992, 0.0721], ["H", "2i", 0.4601, 0.665, 0.2324]], "relaxed_in": "r²SCAN+rVV10", "starting_structure": "a measured one from the Crystallography Open Database"}, "ground_state": {"method": "r²SCAN+rVV10", "program": "dft", "energy_above_hull_meV_per_atom": 76, "magnetic_order": "none"}, "notes_on_the_results": {"notes": ["Without the coupling, neither edge is a threefold level that lies clear of the other bands, so no split-off energy is given.", "The remaining notes are on the crystal's structure and ground state.", "The crystal's relaxation moved far from the starting structure."]}, "run_times": {"this_property": ["r²SCAN single point, 2 runs (56 atoms): 8 s (24 k-points) and 25 s (84 k-points) on 16 vCPUs (AMD EPYC).", "r²SCAN single point with band energies, 3 runs (56 atoms, 24 k-points): from 10 s (bands at 15 k-points) to 26 s (bands at 85 k-points) on 16 vCPUs (AMD EPYC), summing to 56 s.", "r²SCAN+SOC single point with band energies (56 atoms, 24 k-points, with a search for the band edges over many further k-points): 43 s on 16 vCPUs (AMD EPYC).", "Together these used 35 vCPU-minutes."]}}